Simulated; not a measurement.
{"formula": "Y2PdZn3", "space_group": "Pmm2", "property": "electric field gradients and quadrupole couplings", "method": {"name": "r²SCAN", "program": "our DFT code", "known_error": "In our tests on 74 crystals, 83 quadrupole couplings of various elements lay typically 10% from the measured ones, and within 25% four times in five, though small ones can be far off."}, "notes": ["The gradients are for atoms at rest. Vzz is the tensor's principal value of largest size. A coupling is the size of eQVzz/h, for the isotope's tabulated quadrupole moment Q (Stone, IAEA, INDC(NDS)-0833, 2021). A site's number counts its element's sites in the structure's order.", "The gradient at Pd is what is left of large parts that cancel. In our repeats of gradients over 0.3 × 10²¹ V/m² that passed our other checks, our DFT code's and VASP's sizes differed by over a quarter at 3 of 36 sites of Pd and 12 of 55 of Pt."], "caution": "Some of these results are doubtful; see the notes after them.", "structure": {"cell": {"a": 3.586, "b": 4.391, "c": 7.624}, "sites": [["Y", "1a", 0, 0, 0], ["Y", "1b", 0, 0.5, 0.4745], ["Pd", "1c", 0.5, 0, 0.3232], ["Zn", "1c", 0.5, 0, 0.6622], ["Zn", "1d", 0.5, 0.5, 0.1456], ["Zn", "1d", 0.5, 0.5, 0.8167]], "relaxed_in": "r²SCAN", "starting_structure": "a calculated one from the Alexandria database"}, "values": {"sites": {"Y1": {"Vzz_1e21_V_per_m2": -3.75, "asymmetry": 0.31}, "Y2": {"Vzz_1e21_V_per_m2": -3.43, "asymmetry": 0.61}, "Pd": {"Vzz_1e21_V_per_m2": 11.7, "asymmetry": 0.31, "isotope": "105Pd", "quadrupole_coupling_size_MHz": 187, "highest_NQR_line_MHz": 55.2}, "Zn1": {"Vzz_1e21_V_per_m2": 8.64, "asymmetry": 0.01, "Vzz_axis": "along a", "isotope": "67Zn", "quadrupole_coupling_size_MHz": 25.5, "highest_NQR_line_MHz": 7.65}, "Zn2": {"Vzz_1e21_V_per_m2": 7.44, "asymmetry": 0.07, "Vzz_axis": "along a", "isotope": "67Zn", "quadrupole_coupling_size_MHz": 22.0, "highest_NQR_line_MHz": 6.58}, "Zn3": {"Vzz_1e21_V_per_m2": 7.67, "asymmetry": 0.3, "Vzz_axis": "along a", "isotope": "67Zn", "quadrupole_coupling_size_MHz": 22.6, "highest_NQR_line_MHz": 6.67}}}, "ground_state": {"method": "r²SCAN", "program": "our DFT code", "energy_above_hull_meV_per_atom": 34, "magnetic_order": "none"}, "notes_on_the_results": {"notes": ["At Y1, Y2 and Pd, a coarser mesh of k-points may change the gradient by up to a quarter, or by 0.04 × 10²¹ V/m² where it is small."]}, "run_times": {"this_property": ["Our DFT code, r²SCAN single point with electric field gradients (6 atoms, 3,264 k-points): 28 s on 16 vCPUs (AMD EPYC).", "Our DFT code, r²SCAN single point with electric field gradients (6 atoms, 1,560 k-points): 55 s on 4 vCPUs (AMD EPYC).", "Together these used 11 vCPU-minutes."]}}